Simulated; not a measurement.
{"formula": "GeSe", "space_group": "Pnma", "property": "an error bar on a formation energy", "method": {"name": "BEEF-vdW's ensemble, starting from the crystal as relaxed in r²SCAN+rVV10", "program": "VASP 6.6.1", "settings": {"compare": "elements"}, "run_in": "BEEF-vdW", "as_run": ["Energies in BEEF-vdW, by VASP. Each spread is one standard deviation over its ensemble of functionals, with the structures and densities held.", "The crystal was relaxed again in BEEF-vdW, and its volume grew by 11.2%."], "by_quantity": ["formation energy: BEEF-vdW, with its ensemble's spread"], "in_general": "The crystal, its elements and competing phases are relaxed in BEEF-vdW, a trained functional with an ensemble of variants (Wellendorff et al., 2012). Of our 124 nonmagnetic compounds, 65% had a measured enthalpy within one spread. BEEF-vdW's formation enthalpies were 0.18 eV per atom too shallow for insulators, 0.12 for carbides, nitrides and borides, and about right for intermetallics. The spread misses errors that all variants share, as in NiO. VASP gives the energies, their parts, forces and stresses, and ASE makes the ensemble's members from the parts. Our own scripts step the structures to their minima, take differences between phases, and work out the members' spread and shares."}, "notes": ["Energies in BEEF-vdW, by VASP. Each spread is one standard deviation over its ensemble of functionals, with the structures and densities held.", "It wasn't set against any competing phase."], "caution": "Some of these results are doubtful; see the notes after them.", "values": {"formation_energy_in_BEEF-vdW_in_eV_per_atom": "-0.251 (relaxed again to a volume 11% larger than its ground state's)", "spread_of_the_formation_energy_over_BEEF-vdW's_ensemble_in_eV_per_atom": "0.031 (relaxed again to a volume 11% larger than its ground state's)"}, "structure": {"cell": {"a": 10.957, "b": 3.798, "c": 4.547}, "sites": [["Ge", "4c", 0.1242, 0.25, 0.1164], ["Se", "4c", 0.3518, 0.25, 0.9896]], "relaxed_in": "r²SCAN+rVV10", "starting_structure": "a measured one from the Crystallography Open Database"}, "notes_on_the_results": {"notes": ["The crystal was relaxed again in BEEF-vdW, and its volume grew by 11.2%.", "Formation energy: −0.251 eV per atom, with a spread of 0.031, from Ge (space group Fd-3m) and trigonal Se (space group P3_121).", "In BEEF-vdW the crystal relaxed again to a volume 11% larger than its ground state's. So a difference from a value for the ground state's structure may be partly the structure's."], "on_the_method": {"uncertainty_of_the_calculation": {"formation energy": "0.03 eV per atom"}}}, "run_times": {"this_calculation": ["VASP, BEEF-vdW single point (8 atoms, 24 k-points, light settings): 17 s on 16 vCPUs (Intel Xeon).", "The learned potential PET-OMat, finite-difference Hessian to precondition DFT's relaxation, 2 runs (8 atoms): 9 to 10 s each on 4 vCPUs (Intel Xeon).", "VASP, BEEF-vdW relaxation, 2 runs (8 atoms): 3.5 min (100 k-points, 4 steps) and 3.9 min (60 k-points, 6 steps) on 16 vCPUs (AMD EPYC).", "VASP, BEEF-vdW single point with its error ensemble, 3 runs: from 14 s (3 atoms, 288 k-points) to 49 s (8 atoms, 100 k-points) on 16 vCPUs (AMD EPYC), summing to 83 s.", "Together these used 2.4 vCPU-hours."]}}